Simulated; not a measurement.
{"formula": "Ba4SI4", "space_group": "C2/m", "property": "optical response and colour of a metal", "method": {"name": "r²SCAN+rVV10", "program": "dft", "known_error": "In our tests on 21 metals, its reflectance near 633 nm missed the measured one by 4 percentage points in the median, but by 19 to 28 in copper, TiN and AuAl₂, and in an earlier test by 38 in VN."}, "notes": ["The spectrum is that of independent particles, without local fields or spin–orbit coupling. The free electrons' damping isn't calculated, but taken as 0.1 eV. The transitions between bands are smeared by 0.1 eV, and their lifetimes, which would smooth peaks and dips, are left out.", "A reflectance is a flat surface's at normal incidence, and the colour is that of its mirror reflection in daylight. They and ε are means over polarisations. The film is free-standing and has that mean ε, and the sunlight is AM1.5G. The sphere is far smaller than the wavelength, and a value for a range is a mean over photon energy. The dip is the lowest clear local minimum from 390 to 750 nm, and its place is only rough.", "The lowest plasmon is taken as the first energy at which ε₁ rises through zero with an ε₂ under 2, or under 5 if that zero is sharp. The strongest peak of energy loss can lie far higher."], "structure": {"cell": {"a": 15.642, "b": 4.739, "c": 11.693, "beta": 119.9}, "sites": [["Ba", "4i", 0.185, 0, 0.282], ["Ba", "4i", 0.4097, 0, 0.0838], ["S", "2a", 0, 0, 0], ["I", "4i", 0.1854, 0, 0.7864], ["I", "4i", 0.4042, 0, 0.5886]], "relaxed_in": "r²SCAN+rVV10", "starting_structure": "a calculated one from the Alexandria database"}, "values": {"unscreened_plasma_energy_of_free_electrons_eV": 2.24, "least_unscreened_plasma_energy_over_polarisations_eV": 1.29, "polarisation_of_plasmon_and_onset": "in the direction in which the crystal conducts best", "lowest_plasmon_eV": 1.62, "interband_onset_eV": null, "width_of_clear_window_above_plasmon_eV": 2.7, "reflectance_percent": {"450 nm": 6, "550 nm": 4, "633 nm": 5, "650 nm": 6}, "permittivity_at_633_nm": {"ε1": 1.0, "ε2": 1.0}, "dip_in_reflectance": {"wavelength_nm": 570, "reflectance_percent": 4}, "interband_ε2": {"0.5 eV": 9.2, "0.75 eV": 5.5, "1 eV": 7.5, "1.25 eV": 4.0, "1.5 eV": 2.0, "2 eV": 0.91, "3 eV": 0.4, "5 eV": 2.2}, "colour_CIELAB": {"L*": 25, "a*": 6, "b*": -9, "C*": 11}, "sunlight_absorbed_by_an_opaque_piece_percent": 72, "daylight_through_a_10_nm_film_percent": 92, "width_of_hyperbolic_range_eV": 0.05, "absorption_of_a_small_sphere_in_water_um2_per_um3": {"400 to 700 nm": 6.1, "700 to 1350 nm": 27}, "mean_interband_ε2_from_800_to_2500_nm": 5.2}, "ground_state": {"method": "r²SCAN+rVV10", "program": "dft", "energy_above_hull_meV_per_atom": 32, "magnetic_order": "none"}, "notes_on_the_results": {"notes": ["The free electrons' plasma energy is 2.24 eV (2.7 along a, 2.5 along b and 1.3 perpendicular to the ab plane). The plasmon is given for light polarised in the direction in which the crystal conducts best. With the transitions between bands, the lowest plasmon lies at 1.62 eV, where that polarisation's ε₁ rises through zero and ε₂, with the free electrons' part, is 1.2.", "Up to 8 eV, the mean ε₂ of the transitions between bands has local peaks of 7.8 at 1.0 eV and 6.5 at 6.8 eV. For light polarised in the direction in which the crystal conducts best, the ε₂ of the transitions between bands is already over 1 at 0.3 eV, the lowest energy that is looked at, so no onset is given. But it falls under 1 higher up. Counting only energies below 5 eV, it stays there longest from 1.62 eV, and that stretch ends at 4.32 eV. It stays under 1 from the plasmon up to 4.32 eV, which is a clear window of 2.70 eV.", "At 633 nm, depending on the polarisation, the reflectance runs from 2 to 10%, a contrast of 7 points by the unrounded values.", "Between 0.5 and 5 eV, a small sphere of it in water absorbs with its most prominent peak at 1.35 eV, where its cross-section for each volume is 42 μm² per μm³ and ε is −2.9 + 2.1i for the polarisation that absorbs most. The sphere's plasmon needs ε₁ near −3.5 and a small ε₂.", "From 0.71 eV to 0.76 eV the crystal is hyperbolic: ε₁ is negative for one polarisation and positive for another, and in both larger in size than ε₂. The loss matters least at 0.72 eV, where ε is −10 + 5.5i at 7° from a and 6.9 + 6.4i nearly perpendicular to the ab plane. Its lower end is set by the positive ε₁, and just beyond it ε is 5.8 + 5.9i nearly perpendicular to the ab plane. Its upper end is set by the positive ε₁, and just beyond it ε is 8.7 + 8.8i nearly perpendicular to the ab plane."]}, "run_times": {"this_property": ["r²SCAN+rVV10 single point with independent-particle optics (9 atoms, 180 k-points, 176 bands, k·p interpolation between the k-points): 69 s on 16 vCPUs (Intel Xeon)."]}}